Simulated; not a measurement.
{"formula": "K2Fe(SO4)F3", "space_group": "Pbcn", "property": "lattice thermal conductivity", "of": {"temperature_K": 600}, "method": {"name": "the phonons' Boltzmann equation with three-phonon, four-phonon and isotope scattering but none by spins, and wave-like tunnelling between branches, on forces from r²SCAN+U", "program": "The DFT code, phono3py 4.13 and FourPhonon 1.3, with our own scripts for the force constants", "known_error": "In our tests near 300 K, some in PBEsol, crystals that were too anharmonic for this method or had imaginary modes came out at 0.3 to 4 times the measured value."}, "notes": ["The crystal is taken as perfectly ordered, and any mixing of its elements on one kind of site, as in a solid solution, would usually lower the conductivity, and greatly if their masses differ widely.", "The forces are those of the antiferromagnetic state that was calculated, at 0 K. Heat that the spins carry is left out, and so is their scattering of phonons. That scattering would lower the lattice's part, above all where the spins are disordered. In our test at 300 K, MnF₂, MnO and MnTe, and NiO and Fe₂O₃ with a U, came out at 0.7 to 1.4 times their measured conductivities, but Cr₂O₃ at 3.4 times.", "An element's sites are numbered in the order in which the structure lists them.", "Wavevectors q are in the reciprocal axes of the conventional cell.", "The remaining notes are on the crystal's structure and ground state.", "In our tests on oxides, the gap in r²SCAN with a U missed measured ones by 0.5 eV on average, and was about as often too wide as too narrow.", "r²SCAN+U can choose the wrong magnetic order, or give one to a crystal that really has none."], "caution": "Some of these results are doubtful; see the notes after them.", "structure": {"cell": {"a": 10.955, "b": 8.412, "c": 7.167}, "sites": [["K", "8d", 0.1967, 0.3284, 0.1877], ["Fe", "4a", 0, 0, 0], ["S", "4c", 0, 0.6854, 0.25], ["O", "8d", 0.0582, 0.2081, 0.6054], ["O", "8d", 0.0967, 0.4086, 0.8352], ["F", "4c", 0, 0.1027, 0.25], ["F", "8d", 0.1661, 0.0596, 0.9751]], "relaxed_in": "r²SCAN+U (U = 2.5 eV on Fe)", "starting_structure": "a calculated one from the Materials Cloud three-dimensional crystals database, as copied in the data set Massive Atomic Diversity"}, "values": {"conductivity_W_per_m_K": null}, "ground_state": {"method": "r²SCAN+U", "program": "dft", "energy_above_hull_meV_per_atom": 0, "magnetic_order": "antiferromagnetic"}, "notes_on_the_results": {"notes": ["The conductivity isn't settled, since at 600 K the calculated widths of its phonons are on average 24.1% of their frequencies, counting none as over 100%, and we trust this perturbation theory only up to 8%. Without four-phonon scattering, whose calculated rates are unsure once they are so high, the mean width would be 9.5%. The fitted force constants give no imaginary phonon.", "The solution itself came to 0.71 W/(m K), as a mean over directions. That and the figures below may be far off, and count as no values. In our tests, crystals that were too anharmonic mostly came out at 0.4 to 0.9 times their measured conductivities, but CuI at 4 times. The force constants were fitted to the forces in 36 randomly displaced supercells, with Born charges found by perturbation theory with PBEsol+U, on the crystal as relaxed in that, with a U of 3.5 eV on Fe.", "By direction, the solution came to 0.63 W/(m K) along a, 0.65 along b and 0.83 along c.", "The heat capacity is 2.51 MJ/(m³ K). In displacements as large as classical thermal motion's, the cubic forces are 23% of the harmonic ones. The strongest bonds set that figure, which says little of a loosely held atom. Over all the modes, most of which carry little heat, the phonons' widths are on average 24.1% of their frequencies, and would be 9.5% without four-phonon scattering. Four-phonon collisions make 38% of the scattering of those that carry the heat.", "Half of the heat is carried by phonons below 141 cm⁻¹, and nine tenths below 465, in a spectrum that reaches 1263 and whose widest gap runs from 671 to 967. Half is carried by free paths of over 0.59 nm, in modes that hold 1.8% of the heat capacity. Half is carried by phonons that are faster than 2.0 km/s, and half by those that live longer than 0.24 ps. These medians follow whichever modes still carry the heat, so more scattering can raise them.", "By frequency, in steps of 100 cm⁻¹ from zero, the shares of the heat are 46, 7, 9, 24, 5, 2 and 1%, with 5% above 700. By branch, counted from the lowest at each wavevector, the first 6 carry 16, 13, 10, 1, 0 and 1%, and the other 126 together 59%.", "These are the 8 modes with the largest shares of the heat on this mesh of 75 wavevectors, each with its number of equivalent wavevectors, its frequency, speed and lifetime, and their joint share: branch 3 at q = (0, 1/5, 0), ×2, 34 cm⁻¹, 4.1 km/s, 1.6 ps, 5.0%; branch 1 at q = (0, 0, 1/5), ×2, 20 cm⁻¹, 2.1 km/s, 4.2 ps, 4.3%; branch 2 at q = (0, 1/5, 1/5), ×4, 33 cm⁻¹, 2.5 km/s, 1.8 ps, 4.2%; branch 3 at q = (0, 0, 1/5), ×2, 44 cm⁻¹, 3.5 km/s, 1.3 ps, 3.6%; branch 1 at q = (1/3, 1/5, 0), ×4, 26 cm⁻¹, 2.0 km/s, 1.9 ps, 3.1%; branch 1 at q = (0, 1/5, 0), ×2, 17 cm⁻¹, 2.0 km/s, 3.5 ps, 2.7%; branch 2 at q = (0, 0, 1/5), ×2, 22 cm⁻¹, 2.1 km/s, 2.0 ps, 2.2%; branch 2 at q = (1/3, 1/5, 0), ×4, 27 cm⁻¹, 1.9 km/s, 1.2 ps, 1.9%. The modes nearest Γ also stand for the longer waves that the mesh misses, so their shares, and those of the lowest frequencies, depend on the mesh. The four-phonon rates are sampled at random, so the lifetime and share of a mode that is scattered mostly that way can be far off.", "It would be 21% higher without four-phonon scattering, 1% higher with one isotope of each element, and the same by relaxation times. Tunnelling between modes gives 81% of it, or 0.57 W/(m K), which is left out of the shares of the heat above. Our own correction for the longest sound waves, which phono3py's mesh samples poorly, gives 2% of the conductivity. In grains of 100 nm, whose walls scatter every phonon, it is 0.70 W/(m K), or 99% as much. That includes 0.57 W/(m K) of tunnelling, which was calculated again with the walls' scattering added to the modes' widths. Of the heat in those grains, tunnelling aside, half is carried below 150 cm⁻¹ and nine tenths below 474, and the lowest three branches carry 38%. With tunnelling, the conductivity within such a grain is 0.63 W/(m K) along a, 0.65 along b and 0.83 along c. Tunnelling isn't calculated again for the mean values without four-phonon scattering and with one isotope of each element, but is held at 0.57 W/(m K).", "By the fitted force constants, the lowest optical mode at Γ is 40 cm⁻¹, with 44% of its kinetic energy on O (23% on O2 and 21% on O1), 23% on Fe, 17% on F and 13% on S; and the lowest mode of the waves that double the cell, at q = (1/2, 0, 0), is 31 cm⁻¹, moving the atoms mostly along c, with 28% of its kinetic energy on O (16% on O1 and 12% on O2), 22% on Fe, 19% on F (12% on F2), 18% on K and 13% on S. Under 40 cm⁻¹ the fit can be off by tens of cm⁻¹, and can hide a weak instability. A mode can be low because its atoms are heavy, so these shares needn't show which atom is held most loosely.", "At 600 K its phonons are strongly damped. Heat then also shifts their frequencies, which is left out, and can change the value by a third or more. The widths and the four-phonon share may be too high, and the conductivity too low, since the crystal has stiff bonds, with phonons up to 1263 cm⁻¹, and where such bonds swing, as in a molecular ion, this method can overstate four-phonon scattering.", "A separate calculation of its harmonic spectrum, by frozen waves, found no imaginary mode at its own wavevectors."]}, "run_times": {"this_property": ["Drawing of randomly displaced supercells: 4 s on 4 vCPUs (AMD EPYC).", "r²SCAN+U single point, 40 runs (spin-polarised): from 28 s (220 atoms, 1 k-point) to 3.1 min (176 atoms, 4 k-points) on 16 vCPUs, summing to 60 min.", "PBEsol+U single point, 2 runs (44 atoms, spin-polarised): 41 s (16 k-points) and 85 s (72 k-points) on 16 vCPUs (Intel Xeon).", "PBEsol+U relaxation (44 atoms, 16 k-points, spin-polarised, 6 steps): 50 s on 16 vCPUs (Intel Xeon).", "PBEsol+U single point with band energies, 3 runs (44 atoms, 72 k-points, spin-polarised): from 1.9 min (bands at 48 k-points) to 2.0 min (bands at 27 k-points) on 16 vCPUs (Intel Xeon), summing to 5.8 min.", "PBEsol+U DFPT permittivity and Born charges with their ground state (44 atoms, 24 k-points, further k-points of its own for the field's response, spin-polarised): 2.5 min on 16 vCPUs (Intel Xeon).", "phono3py and FourPhonon, phonon Boltzmann transport with three-phonon scattering and randomly sampled four-phonon processes, after a fit of force constants to given forces (44 atoms, 75 three-phonon q-points): 6.0 min on 16 vCPUs (AMD EPYC).", "Together these used 21 vCPU-hours."]}}